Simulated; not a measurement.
{"formula": "Sr3Al3Ge2SbO14", "space_group": "P321", "property": "point defect", "of": {"defect": "Al vacancy"}, "method": {"name": "r²SCAN supercell at one k-point, searched from several starting structures in PBEsol, corrected for its size, and set against HSE06's band edges", "program": "VASP 6.6.1, with our DFT code for the band edges and the permittivity, and pydefect 0.10.1 for the correction", "known_error": "This sort of defect wasn't checked systematically, but donors' levels deeper than 0.1 eV were 0.4 eV from measured ones on average, and anion vacancies' 0.6 eV, and localised holes were up to 0.8 eV too deep; formation energies were 0.5 eV off for Schottky and Frenkel pairs, nearly all in halides, and a like calculation of neutral oxygen vacancies was 0.8 eV off."}, "notes": ["The remaining notes are on the crystal's structure and ground state.", "The gap in r²SCAN is typically 20 to 30% too narrow, by our tests."], "caution": "Some of these results are doubtful; see the notes after them.", "values": {"host_band_gap_eV": 5.47, "stable_charges": [3, 2, 1, -2, -3], "transition_levels": [{"charges": "+3/+2", "above_valence_band_eV": 0.58, "below_conduction_band_eV": 4.88}, {"charges": "+2/+1", "above_valence_band_eV": 1.44, "below_conduction_band_eV": 4.03}, {"charges": "+1/-2", "above_valence_band_eV": null, "below_conduction_band_eV": null}, {"charges": "-2/-3", "above_valence_band_eV": 3.2, "below_conduction_band_eV": 2.26, "kind": "hole localised at the defect"}], "formation_energy_with_fermi_level_at_valence_band_top_eV": {"+3": 1.96, "+2": 2.54, "+1": 3.97, "0": 6.57, "-1": 8.36, "-2": 10.19, "-3": 13.4}, "formation_energy_with_fermi_level_in_mid_gap_eV": 4.73, "growth_for_these_energies": {"favours_the_defect": "most", "chemical_potentials_from_elements_at_0_K_eV": {"Al": -6.88}, "in_equilibrium_with": ["O₂ gas at 1000 K and 1 bar", "solid SrGeO₃ from the Materials Project", "solid Sr₂Sb₂O₇ from the Materials Project"]}, "opposite_growth": {"chemical_potentials_from_elements_at_0_K_eV": {"Al": -4.39}, "in_equilibrium_with": ["elemental Sb", "solid SrAl₁₂O₁₉ from the Materials Project", "solid Sr₂Al₂GeO₇ (structure by analogy)", "solid Sr₃Al₂Ge₄O₁₄ from our own calculations"], "adds_to_formation_energy_eV": 2.48}, "unpaired_electrons": {"+3": 0, "+2": 1, "+1": 0, "-2": 1, "-3": 0}, "capture_of_a_carrier": {"charge_before": -2, "captures": "electron", "zero_phonon_line_eV": 2.26, "relaxation_energy_eV": 1.49, "mean_phonon_energy_meV": null, "huang_rhys_factor": null, "classical_barrier_to_nonradiative_capture_eV": null, "emission_peak_if_radiative_eV": 0.77, "emission_width_at_300_K_eV": null}}, "structure": {"cell": {"a": 8.311, "c": 5.051}, "sites": [["Sr", "3e", 0.4259, 0, 0], ["Al", "3f", 0.7512, 0, 0.5], ["Ge", "2d", "1/3", "2/3", 0.4771], ["Sb", "1a", 0, 0, 0], ["O", "2d", "1/3", "2/3", 0.8167], ["O", "6g", 0.0968, 0.2195, 0.7633], ["O", "6g", 0.1586, 0.6998, 0.334]], "relaxed_in": "r²SCAN", "starting_structure": "a calculated one from the Materials Cloud three-dimensional crystals database, as copied in the data set Massive Atomic Diversity"}, "ground_state": {"method": "r²SCAN", "program": "our DFT code", "energy_above_hull_meV_per_atom": 0, "magnetic_order": "none"}, "notes_on_the_results": {"notes": ["Charges from +3 to −3 were calculated, in a supercell of 69 atoms whose images lie 9.7 Å apart. There, at one mean-value k-point, away from Γ, VASP relaxed a range of defect structures with PBEsol, and then, with r²SCAN, the best at each charge that the defect held. A relaxation stops, often at its first step in the second functional, once it is predicted to gain under 4 meV more in the first or 8 meV in the second, and that gain is counted. One that runs out of steps may have up to 50 meV left. The size correction (after Kumagai and Oba) uses a static permittivity of 9.5 to 12.5 by axis.", "Aligned by the mean electrostatic potential, HSE06's valence-band top lies 0.83 eV below r²SCAN's, and its conduction-band bottom 0.30 eV above r²SCAN's, whose gap is 4.34 eV with the supercell's settings. These values leave out spin–orbit coupling, which hardly changes the ground state's gap. Unless it is said below, a deep level stays put while those edges move, so its depth changes by that edge's shift.", "The level (+1/−2) isn't settled, since if the localised hole comes out too deep, it comes out too near the valence band. The crossing (+1/−3) doesn't depend on that, and lies 2.36 eV above the valence-band top. At the level (−2/−3) the hole is localised on a single O (one with 1 Al, 1 Sb and 1 Sr neighbours). Its energy is taken from the orbital that it empties, in the distorted cell with that orbital filled, since r²SCAN would spread it out, and moves with the valence-band top from r²SCAN to HSE06.", "At a charge of −3, its 4 nearest O (at first 1.78 Å away) move about 0.25 Å outwards. At a charge of +1, one O atom nearby moves 2.2 Å, into the empty site, and then has 2 O at 1.39 to 1.55 Å. At a charge of +2, with one unpaired electron and 79% of the atoms' spin on two O, one O atom nearby moves 2.1 Å, into the empty site, and then has 2 O at 1.36 to 1.52 Å. At a charge of +3, one O atom nearby moves 1.6 Å, into the empty site, and then has 2 O at 1.33 to 1.50 Å, while one other O atom moves 1.5 Å towards the site, and 4 atoms have between them formed 3 O–O bonds of 1.33 to 1.50 Å. At a charge of −2 the defect has the localised hole. 83% of its orbital is on one O. The O's bond to Sb, of 1.94 Å, lengthens by 0.04 Å, its bond to Al, of 2.00 Å, lengthens by 0.95 Å, and its bond to Sr, of 2.44 Å, lengthens by 0.02 Å. The O moves 0.72 Å relative to those neighbours.", "At a charge of −1 it or the atoms near it can rearrange, but the best such structure that was found misses being stable by 0.24 eV where it comes nearest: one O atom nearby moves 1.0 Å, and then has 1 Ge at 1.74 Å and 1 Sr at 2.43 Å, while 5 other O atoms move 0.5 to 0.9 Å, and two O have formed a bond of 1.47 Å.", "At a charge of −2 the defect can capture an electron from the conduction-band bottom, which frees 2.26 eV. The atoms then move, and give 1.49 eV to phonons, so the emission peaks at 0.77 eV. Of that relaxation, 0.53 eV is the correction for the cell's size, mostly for the ions' polarisation beyond it. The motion and its forces are only those within the cell. By the forces that set off that motion, the phonons' mean energy is 53 meV, and so the Huang–Rhys factor is 28. That makes the band 0.66 eV wide at half its height in the cold, and 0.75 eV at 300 K. The two states' parabolas cross 0.10 eV up, which is the classical barrier to capture without light. The atoms can also come to rest in another structure, as the check of that charge shows, and the energy that they give to phonons includes the further fall from there. Any error in HSE06's gap passes into these energies. One pair of parabolas doesn't describe a move with two such ends, so the phonons' energy, the Huang–Rhys factor, the width and the barrier can't be trusted. The electron is taken from its band's edge, though by this method it first traps itself in this crystal, by 0.36 eV, which would lower the zero-phonon line by as much. In our tests in GaN, this method's emission peaks were 0.15 to 0.9 eV too low.", "At a charge of +3 and +1 at least one starting structure didn't settle, or rearranged the whole cell, and is left out. At a charge of −1 or above, the vacancy's holes can bond the anions around it in many ways. So further starting structures brought those anions together, or moved one towards the empty site. The most promising new structures, if any, were also relaxed in r²SCAN, and count where it finds them clearly lower. A still lower one isn't ruled out. Its structures include those of a second search, for the crystal's doping limits, which chooses its own starting structures and charges. As a check, the structure that traps the hole was relaxed in r²SCAN without it, at a charge of −3. It ended in another structure, 0.20 eV above the state that is counted, or 0.33 eV above it with the size correction.", "By this method a hole also traps itself in the perfect crystal, by 0.85 eV, so no more than the rest of its depth binds it to the defect.", "These numbers aren't settled, and are only for information. Counted from the valence-band top, the runs put the level (+1/−2) at 2.07 eV.", "O₂ is taken as no richer than at 1000 K and 1 bar, and all else is at 0 K. With the Fermi level less than 1.00 eV below the conduction-band bottom its energy is below zero, so it would form until it had pushed the Fermi level back.", "The size correction reaches 2.4 eV, so the energy at a charge of −3 is less sure. The level (+3/+2) lies inside r²SCAN's own valence band, and would leave the gap if it moved with that edge to HSE06's. By this method, the last hole at a charge of +3 is bound hardly more deeply, if at all, than one that traps itself in the perfect crystal, which gains 0.85 eV with its self-interaction avoided. So it may belong or pass to the host, and that charge may not be stable. Only the nearest neighbours are listed, so longer bonds may be left out. HSE06 often makes so wide a gap too narrow, by a few tenths of an eV or, in the widest, by over 2 eV, so levels may lie further from one edge or both than is given, and one just inside the true gap may be missed. The edges' error also passes into the formation energies of charged states, and of those with a shallow or localised carrier."]}, "run_times": {"this_property": ["Our DFT code, r²SCAN single point (23 atoms, 36 k-points): 21 s on 4 vCPUs (Intel Xeon Platinum 8259CL).", "Our DFT code, HSE06 single point with band energies (23 atoms, 36 k-points, bands at 2 k-points): 74 s on 16 vCPUs (AMD EPYC).", "Our DFT code, r²SCAN single point with band energies (23 atoms, 72 k-points, bands at 4 k-points): 18 s on 4 vCPUs (AMD EPYC).", "Our DFT code, r²SCAN DFPT Γ-point phonons, permittivity and Born charges with their ground state (23 atoms, 36 k-points, further k-points of its own for the field's response): 71 s on 16 vCPUs (AMD EPYC).", "pydefect, finite-size charge corrections, 72 runs: 2 to 5 s each on 4 vCPUs, summing to 3.1 min.", "Its runs, timed or not, include those on the perfect crystal, and any on an element, but not those behind its hull of competing phases."]}}